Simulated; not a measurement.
{"material": "P4/nmm TaMoN(001) on C2/m Ni₃Sn₄(001)", "family": "joints between two conductors", "design": {"substrate": "Ni3Sn4", "film": "TaMoN", "fit": 1}, "method": "One abrupt interface between two stoichiometric slabs in vacuum, at 0 K, with the film strained to the substrate. Indices are on the axes of each space group's standard setting. Each crystal was relaxed beforehand in r²SCAN+rVV10 in VASP. The learned potential PET-MAD ranked its faces and endings, and with D3 chose the arrangement, and but for magnetic metals and some other magnets set the film's thinning and inner displacements and each slab's far face, which DFT holds as they are. r²SCAN+rVV10 in our DFT code (PAW, 480 eV, dipole correction) relaxed up to 6 Å on each side of the interface, and the same atoms of each slab alone, for up to three pairs of endings. The values are those of the pair with the highest work of separation less the cost of its two cuts, which is the potential's less what the bare slabs gain in DFT.", "check_against_measurements": {"summary": "The works were compared with published values for 30 pairs. The 6 pairs of solid elements, whose values rest on estimated surface energies, were 0.27 J/m² off (root mean square), but the 24 of a metal on a carbide, nitride or boride, mostly measured as liquid drops and then raised by 28% (the median by which the solid metals' calculated surface energies exceed their liquids' measured surface tensions), were 1.3 J/m² too high on average, and their differences hardly beat predicting none (1.15 against 1.26 J/m²). The work functions of 41 faces, nearly all of elements, were 0.31 eV off, and 0.11 eV too low on average. Works between other compounds, and the distance, are unchecked. About a fifth of the library was added after this comparison: most of its magnets, ordered alloys and semimetals, every crystal of over 24 atoms, and those with Pr, Nd or a noble gas.", "properties": {"work of separation": {"bar": "missed, with an error in a change of 1.18 J/m², against a bar of 0.45 and 1.44 for predicting no change", "least_change_taken_as_resolved": "1.45 J/m²"}, "contact potential": {"bar": "missed, with an error in a change of 0.41 eV, against a bar of 0.30 and 0.82 for predicting no change", "least_change_taken_as_resolved": "0.45 eV"}}}, "warnings": ["Nothing tests how far the two crystals would react in time, or whether this interface could be grown. Other faces, endings or oxygen contents can give very different values."], "substrate": {"formula": "Ni3Sn4", "space_group": "C2/m", "lattice_lengths_A": [12.135, 4.041, 5.201], "face": "(001)", "cells_in_the_ending": 1, "outer_planes_before_relaxing": "NiSn, Sn at 0.7 Å, Ni at 1.7 Å, Sn at 2.6 Å", "on_the_relaxed_bare_face": "each element's outermost atom lies at a depth of 0.0 Å for Sn and 0.1 Å for Ni", "bare_work_function_eV": 4.43}, "film": {"formula": "TaMoN", "space_group": "P4/nmm", "lattice_lengths_A": [3.072, 3.072, 7.81], "face": "(001)", "cells_in_the_ending": 1, "outer_planes_before_relaxing": "N, Ta at 0.3 Å, Mo at 2.2 Å", "on_the_relaxed_bare_face": "each element's outermost atom lies at a depth of 0.0 Å for N, 0.4 Å for Ta and 2.2 Å for Mo", "note": "The lattice lengths are the unstrained crystal's, and the bare levels the strained film's.", "bare_work_function_eV": 2.65}, "fit": "8 cells of TaMoN(001) on 3 of Ni₃Sn₄(001), with [1-10] along [1-30], in 73.6 Å² and 159 atoms; the film is strained by −1.2% and −1.4% in the plane and +1.0% along its normal", "values": {"work_of_separation_J_per_m2": 1.71, "shortest_distance_across_A": 2.04, "contact_potential_eV": -1.79}, "standard_errors": {}, "definitions": {"work_of_separation_J_per_m2": "The energy to part the interface into two relaxed slabs, with the film still strained.", "shortest_distance_across_A": "The shortest distance between an atom of the substrate and one of the film.", "contact_potential_eV": "The film's work function less the substrate's, on the bare faces that join."}, "search": ["the learned potential PET-MAD, with D3's dispersion, relaxed 32 placings, and has a work of separation of 1.66 J/m² for this one", "Ni₃Sn₄ ends, before relaxing and in one cell of its face, in NiSn, Sn at 0.7 Å, Ni at 1.7 Å, Sn at 2.6 Å", "TaMoN ends, before relaxing and in one cell of its face, in N, Ta at 0.3 Å, Mo at 2.2 Å"], "other_endings": [], "bonding": "shortest distance across 2.04 Å (N–Ni, the film's atom first); contacts within 1.17 times their covalent radii and 0.7 Å of both atoms' shortest: N–Ni 1.4 per nm² at 2.04 Å, Ta–Sn 10.9 per nm² at 2.84–3.36 Å, Ta–Ni 5.4 per nm² at 2.90–2.98 Å", "structure": {"cell_A": [[-6.061, -6.068, 0.0], [6.061, -6.068, 0.0], [0.0, 0.0, 43.2]], "symbols": "Ni Sn Sn Ni Sn Sn Ni Ni Sn Sn Ni Sn Sn Ni Ni Sn Sn Ni Sn Sn Ni Ni Sn Sn Ni Sn Sn Ni Ni Sn Sn Ni Sn Sn Ni Ni Sn Sn Ni Sn Sn Ni Ni Sn Sn Ni Sn Sn Ni Ni Sn Sn Ni Sn Sn Ni Ni Sn Sn Ni Sn Sn Ni N Ta Mo Mo Ta N N Ta Mo Mo Ta N N Ta Mo Mo Ta N N Ta Mo Mo Ta N N Ta Mo Mo Ta N N Ta Mo Mo Ta N N Ta Mo Mo Ta N N Ta Mo Mo Ta N N Ta Mo Mo Ta N N Ta Mo Mo Ta N N Ta Mo Mo Ta N N Ta Mo Mo Ta N N Ta Mo Mo Ta N N Ta Mo Mo Ta N N Ta Mo Mo Ta N N Ta Mo Mo Ta N", "substrate_atoms": 63, "positions_from_the_learned_potential_A": [[-2.02, -5.5, 7.11], [-0.0, -3.92, 7.02], [4.04, -7.1, 7.48], [-2.02, -3.33, 8.53], [-2.02, -5.7, 9.56], [-0.0, -2.87, 10.08], [4.04, -7.27, 10.25], [-0.0, -0.79, 11.88], [0.0, -5.15, 12.0], [-2.02, -2.36, 12.63], [-2.02, -4.7, 13.57], [0.0, -0.98, 14.51], [-0.0, -4.26, 15.14], [-2.02, -2.55, 15.26], [-0.02, -2.17, 16.91], [4.04, -6.53, 17.0], [-2.02, -3.7, 17.72], [-2.02, -6.11, 18.42], [-0.02, -2.24, 19.59], [-0.07, -5.55, 19.88], [-2.02, -3.8, 20.41], [2.02, -5.5, 7.11], [-2.02, -9.99, 7.02], [-4.04, -7.1, 7.48], [2.02, -3.33, 8.53], [2.02, -5.7, 9.56], [-2.02, -8.94, 10.08], [-4.04, -7.27, 10.25], [-2.02, -6.86, 11.88], [4.04, -5.15, 12.0], [2.02, -2.36, 12.63], [2.02, -4.7, 13.57], [-2.02, -7.05, 14.51], [4.04, -4.26, 15.14], [2.02, -2.55, 15.26], [-2.02, -8.27, 16.92], [-4.07, -6.55, 16.95], [2.01, -3.68, 17.66], [2.03, -6.02, 18.56], [-2.02, -8.32, 19.68], [4.04, -5.36, 19.96], [1.94, -3.85, 20.24], [-0.0, -11.57, 7.11], [2.02, -9.99, 7.02], [-0.0, -7.1, 7.48], [-0.0, -9.4, 8.53], [0.0, -11.77, 9.56], [2.02, -8.94, 10.08], [0.0, -7.27, 10.25], [2.02, -6.86, 11.88], [-4.04, -5.15, 12.0], [0.0, -8.43, 12.63], [0.0, -10.77, 13.57], [2.02, -7.05, 14.51], [-4.04, -4.26, 15.14], [0.0, -8.62, 15.26], [2.04, -8.24, 16.91], [0.03, -6.55, 16.95], [0.01, -9.74, 17.66], [-0.01, -12.09, 18.56], [2.04, -8.31, 19.59], [-3.97, -5.56, 19.88], [0.09, -9.92, 20.26], [2.52, -8.43, 36.17], [4.03, -6.91, 35.81], [2.52, -8.42, 33.96], [4.03, -6.91, 32.45], [2.52, -8.42, 30.61], [4.04, -6.9, 30.27], [2.52, -8.42, 28.34], [4.04, -6.9, 27.99], [2.52, -8.43, 26.15], [4.03, -6.93, 24.63], [2.52, -8.43, 22.63], [4.04, -6.94, 22.46], [-0.51, -11.46, 36.17], [1.0, -9.94, 35.81], [-0.51, -11.46, 33.96], [1.0, -9.94, 32.45], [-0.51, -11.46, 30.61], [1.01, -9.94, 30.27], [-0.51, -11.46, 28.34], [1.01, -9.94, 27.99], [-0.51, -11.46, 26.15], [1.0, -9.93, 24.62], [-0.53, -11.46, 22.7], [0.98, -9.94, 22.4], [2.52, -5.39, 36.17], [-2.03, -9.94, 35.81], [2.52, -5.39, 33.96], [-2.03, -9.94, 32.45], [2.52, -5.39, 30.61], [-2.02, -9.94, 30.27], [2.52, -5.39, 28.34], [-2.02, -9.94, 27.99], [2.51, -5.39, 26.15], [-2.03, -9.93, 24.67], [2.54, -5.39, 22.7], [-2.02, -9.92, 22.59], [-0.51, -5.39, 36.17], [1.0, -3.88, 35.81], [-0.51, -5.39, 33.96], [1.0, -3.87, 32.45], [-0.51, -5.39, 30.61], [1.01, -3.87, 30.27], [-0.51, -5.39, 28.34], [1.01, -3.87, 27.99], [-0.51, -5.38, 26.14], [1.01, -3.86, 24.62], [-0.5, -5.39, 22.7], [1.04, -3.88, 22.41], [-0.51, -8.43, 36.17], [1.0, -6.91, 35.81], [-0.51, -8.42, 33.96], [1.0, -6.91, 32.45], [-0.51, -8.42, 30.61], [1.01, -6.9, 30.27], [-0.51, -8.42, 28.34], [1.01, -6.9, 27.99], [-0.51, -8.42, 26.16], [1.01, -6.92, 24.63], [-0.51, -8.41, 22.63], [1.03, -6.91, 22.46], [-3.54, -8.43, 36.17], [-2.03, -6.91, 35.81], [-3.54, -8.42, 33.96], [-2.03, -6.91, 32.45], [-3.54, -8.42, 30.61], [-2.02, -6.9, 30.27], [-3.54, -8.42, 28.34], [-2.02, -6.9, 27.99], [-3.55, -8.42, 26.16], [-2.03, -6.91, 24.65], [-3.54, -8.41, 22.63], [-2.02, -6.89, 22.49], [-0.51, -2.36, 36.17], [-5.06, -6.91, 35.81], [-0.51, -2.36, 33.96], [-5.06, -6.91, 32.45], [-0.51, -2.35, 30.61], [-5.06, -6.9, 30.27], [-0.51, -2.35, 28.34], [-5.06, -6.9, 27.99], [-0.51, -2.36, 26.15], [-5.06, -6.92, 24.63], [-0.5, -2.36, 22.63], [-5.07, -6.91, 22.46], [-3.54, -5.39, 36.17], [-2.03, -3.88, 35.81], [-3.54, -5.39, 33.96], [-2.03, -3.87, 32.45], [-3.54, -5.39, 30.61], [-2.02, -3.87, 30.27], [-3.54, -5.39, 28.34], [-2.02, -3.87, 27.99], [-3.54, -5.38, 26.14], [-2.03, -3.86, 24.62], [-3.55, -5.4, 22.7], [-2.02, -3.88, 22.4]], "relaxed_positions_A": [[-2.02, -5.5, 7.11], [-0.0, -3.92, 7.02], [4.04, -7.1, 7.48], [-2.02, -3.33, 8.53], [-2.02, -5.7, 9.56], [-0.0, -2.87, 10.08], [4.04, -7.27, 10.25], [0.0, -0.79, 11.88], [0.0, -5.15, 12.0], [-2.02, -2.36, 12.63], [-2.02, -4.7, 13.57], [0.0, -0.98, 14.51], [0.0, -4.26, 15.14], [-2.02, -2.55, 15.26], [-0.02, -2.15, 16.92], [4.04, -6.51, 17.02], [-2.02, -3.7, 17.71], [-2.02, -6.12, 18.39], [-0.03, -2.24, 19.61], [-0.08, -5.58, 19.9], [-2.02, -3.79, 20.36], [2.02, -5.5, 7.11], [-2.02, -9.99, 7.02], [-4.04, -7.1, 7.48], [2.02, -3.33, 8.53], [2.02, -5.7, 9.56], [-2.02, -8.94, 10.08], [-4.04, -7.27, 10.25], [-2.02, -6.86, 11.88], [4.04, -5.15, 12.0], [2.02, -2.36, 12.63], [2.02, -4.7, 13.57], [-2.02, -7.05, 14.51], [4.04, -4.26, 15.14], [2.02, -2.55, 15.26], [-2.02, -8.25, 16.9], [-4.08, -6.52, 16.97], [2.01, -3.66, 17.67], [2.02, -6.02, 18.56], [-2.02, -8.32, 19.69], [4.04, -5.4, 19.98], [1.96, -3.85, 20.24], [-0.0, -11.57, 7.11], [2.02, -9.99, 7.02], [-0.0, -7.1, 7.48], [-0.0, -9.4, 8.53], [0.0, -11.77, 9.56], [2.02, -8.94, 10.08], [0.0, -7.27, 10.25], [2.02, -6.86, 11.88], [-4.04, -5.15, 12.0], [0.0, -8.43, 12.63], [0.0, -10.77, 13.57], [2.02, -7.05, 14.51], [-4.04, -4.26, 15.14], [0.0, -8.62, 15.26], [2.04, -8.22, 16.92], [0.04, -6.52, 16.97], [0.01, -9.73, 17.67], [-0.0, -12.09, 18.56], [2.05, -8.31, 19.61], [-3.96, -5.58, 19.9], [0.06, -9.92, 20.25], [2.52, -8.45, 36.19], [4.03, -6.94, 35.82], [2.52, -8.45, 33.97], [4.03, -6.93, 32.47], [2.52, -8.45, 30.63], [4.03, -6.93, 30.28], [2.52, -8.45, 28.35], [4.03, -6.93, 28.01], [2.52, -8.45, 26.15], [4.03, -6.95, 24.63], [2.51, -8.45, 22.65], [4.03, -6.95, 22.47], [-0.51, -11.49, 36.19], [1.0, -9.97, 35.82], [-0.52, -11.49, 33.97], [1.0, -9.97, 32.47], [-0.51, -11.48, 30.63], [1.0, -9.97, 30.28], [-0.51, -11.48, 28.35], [1.0, -9.97, 28.01], [-0.51, -11.49, 26.16], [1.0, -9.96, 24.62], [-0.53, -11.47, 22.72], [0.98, -9.97, 22.41], [2.52, -5.42, 36.19], [-2.03, -9.97, 35.82], [2.52, -5.42, 33.97], [-2.03, -9.97, 32.47], [2.52, -5.41, 30.63], [-2.03, -9.97, 30.28], [2.52, -5.41, 28.35], [-2.03, -9.97, 28.01], [2.52, -5.42, 26.16], [-2.03, -9.96, 24.68], [2.53, -5.41, 22.72], [-2.03, -9.95, 22.58], [-0.51, -5.42, 36.19], [1.0, -3.9, 35.82], [-0.52, -5.42, 33.97], [1.0, -3.9, 32.47], [-0.51, -5.41, 30.63], [1.0, -3.9, 30.28], [-0.51, -5.41, 28.35], [1.0, -3.9, 28.01], [-0.51, -5.41, 26.15], [1.0, -3.89, 24.62], [-0.5, -5.43, 22.7], [1.03, -3.9, 22.42], [-0.51, -8.45, 36.19], [1.0, -6.94, 35.82], [-0.52, -8.45, 33.97], [1.0, -6.93, 32.47], [-0.51, -8.45, 30.63], [1.0, -6.93, 30.28], [-0.51, -8.45, 28.35], [1.0, -6.93, 28.01], [-0.51, -8.45, 26.16], [1.01, -6.94, 24.64], [-0.52, -8.45, 22.68], [1.02, -6.93, 22.47], [-3.54, -8.45, 36.19], [-2.03, -6.94, 35.82], [-3.55, -8.45, 33.97], [-2.03, -6.93, 32.47], [-3.54, -8.45, 30.63], [-2.03, -6.93, 30.28], [-3.54, -8.45, 28.35], [-2.03, -6.93, 28.01], [-3.55, -8.45, 26.16], [-2.03, -6.93, 24.65], [-3.53, -8.45, 22.68], [-2.03, -6.92, 22.48], [-0.51, -2.39, 36.19], [-5.06, -6.94, 35.82], [-0.52, -2.38, 33.97], [-5.06, -6.93, 32.47], [-0.51, -2.38, 30.63], [-5.06, -6.93, 30.28], [-0.51, -2.38, 28.35], [-5.06, -6.93, 28.01], [-0.51, -2.39, 26.15], [-5.06, -6.94, 24.64], [-0.5, -2.39, 22.65], [-5.07, -6.93, 22.47], [-3.54, -5.42, 36.19], [-2.03, -3.9, 35.82], [-3.55, -5.42, 33.97], [-2.03, -3.9, 32.47], [-3.54, -5.41, 30.63], [-2.03, -3.9, 30.28], [-3.54, -5.41, 28.35], [-2.03, -3.9, 28.01], [-3.54, -5.41, 26.15], [-2.03, -3.89, 24.62], [-3.55, -5.43, 22.7], [-2.03, -3.91, 22.39]], "largest_force_eV_per_A": 0.055}, "run_times": ["structure search with the learned potential PET-MAD and D3 (159 atoms): 220 s on 16 vCPUs (AMD EPYC).", "r²SCAN+rVV10 relaxation of a slab in our DFT code, 3 runs (63 to 159 atoms): 74 to 512 s each on 16 vCPUs (Intel Xeon).", "r²SCAN+rVV10 single point of a slab in our DFT code (159 atoms): 326 s on 60 vCPUs (Intel Xeon).", "r²SCAN+rVV10 single point of a slab in our DFT code, 2 runs (63 to 96 atoms): 76 to 150 s each on 16 vCPUs (Intel Xeon)."]}